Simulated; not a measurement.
{"formula": "ZrOTe", "space_group": "P4/nmm", "property": "effective masses", "method": {"name": "r²SCAN+rVV10 without spin–orbit coupling or phonons, as the bare bands' conductivity masses, averaged over each edge's carriers at 300 K", "program": "The DFT code and BoltzTraP2 26.3.1", "known_error": "In our tests against HSE06 with spin–orbit coupling, r²SCAN's mean masses were 8% off for the electrons of 12 semiconductors and 13% off for the holes of nine, which were mostly too light."}, "notes": ["A carrier's mass is the harmonic mean over directions.", "The distance to the next band is the least at one k-point, among the states within 0.1 eV of the edge.", "Spin–orbit coupling on its heavy atoms can change the masses markedly.", "Coordinates of k are in the reciprocal axes of the conventional cell.", "The remaining notes are on the crystal's structure and ground state.", "With spin–orbit coupling a gap in r²SCAN+rVV10 is usually too narrow, so it needn't be nearer the real one than the gap without."], "caution": "The crystal's structure or ground state is in some doubt; see the notes after the results.", "values": {"electron_mass_mₑ": 1.2, "electron_masses_by_direction_mₑ": {"in the ab plane": 0.98, "along c": 1.9}, "electron_density_of_states_mass_mₑ": 3.0, "effective_density_of_conduction_states_at_300_K_per_cm3": 1.3e+20, "conduction_bottom_at": "near k = (0.28, 0.28, 0.5)", "distance_to_the_next_conduction_band_eV": 0.28, "hole_mass_mₑ": 0.45, "hole_masses_by_direction_mₑ": {"in the ab plane": 0.33, "along c": 1.4}, "hole_density_of_states_mass_mₑ": 2.7, "effective_density_of_valence_states_at_300_K_per_cm3": 1.1e+20, "valence_top_at": "near k = (0.15, 0, 0)", "distance_to_the_next_valence_band_eV": 0.0}, "structure": {"origin_choice": 2, "cell": {"a": 3.646, "c": 8.987}, "sites": [["Zr", "2c", 0.25, 0.25, 0.1334], ["O", "2a", 0.75, 0.25, 0], ["Te", "2c", 0.25, 0.25, 0.6818]], "relaxed_in": "r²SCAN+rVV10", "starting_structure": "a calculated one from the Alexandria database"}, "ground_state": {"method": "r²SCAN+rVV10", "program": "dft", "energy_above_hull_meV_per_atom": 21, "magnetic_order": "none"}, "notes_on_the_results": {"notes": ["The remaining notes are on the crystal's structure and ground state.", "At its size, the gap in r²SCAN+rVV10 is typically 20 to 40% too narrow, by our tests, and can be under half the real one."]}, "run_times": {"this_property": ["r²SCAN+rVV10 single point with band energies, 2 runs (6 atoms, 196 k-points): 6 s (bands at 2 k-points) and 9 s (bands at 56 k-points) on 4 vCPUs (AMD EPYC).", "r²SCAN+rVV10 single point with band energies, 5 runs (6 atoms, 196 k-points): from 5 s (bands at 245 k-points) to 10 s (bands at 249 k-points) on 16 vCPUs (AMD EPYC), summing to 37 s.", "BoltzTraP2, band interpolation and Boltzmann transport (6 atoms, 6 bands, 790 irreducible k-points): 25 s on 4 vCPUs (AMD EPYC).", "Together these used 13 vCPU-minutes."]}}